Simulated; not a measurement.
{"formula": "CuVO3", "space_group": "R-3", "property": "refractive index and optical absorption", "method": {"name": "r²SCAN by independent particles, moved to HSE06's gap, without excitons, local fields, phonons or spin–orbit coupling", "program": "dft", "known_error": "In our tests on 54 crystals with direct gaps over 1.2 eV, it missed the refractive index measured below the gap by 3% on average, while Abbe numbers were about a quarter too high, and absorption near the edge was often only half the measured."}, "notes": ["The onsets share the error of HSE06's gap. In our tests on nine compounds of Cu with an early transition metal, HSE06 was usually too wide, by 0.3 eV on average, and in two such oxides of Ag it was within 0.25.", "Coordinates of k are in the reciprocal axes of the conventional cell.", "The remaining notes are on the crystal's structure and ground state.", "r²SCAN puts Cu's and Ag's filled d levels too high, so such a compound's gap is typically 0.8 to 1.5 eV too narrow, and can close."], "structure": {"cell": {"a": 4.929, "c": 14.057}, "sites": [["Cu", "6c", 0, 0, 0.1415], ["V", "6c", 0, 0, 0.3552], ["O", "18f", 0.0078, 0.37, 0.9237]], "relaxed_in": "r²SCAN", "starting_structure": "a calculated one from the Materials Project"}, "values": {"refractive_index_at_long_wavelengths": 3.74, "electronic_permittivity": 14.0, "refractive_index_at_589_nm": 3.98, "refractive_index_at_589_nm_by_polarisation": {"across c": 3.87, "along c": 4.19}, "birefringence_at_long_wavelengths": 0.29, "birefringence_at_589_nm": 0.325, "abbe_number": null, "onset_of_direct_absorption_at_1_per_μm_eV": 1.49, "onset_above_band_gap_eV": 0.03, "onset_of_direct_absorption_at_10_per_μm_eV": 1.62, "direct_absorption_at_589_nm_per_μm": 72, "efficiency_of_an_ideal_solar_cell_0.5_μm_thick_by_direct_absorption_percent": 31.1}, "ground_state": {"method": "r²SCAN", "program": "dft", "energy_above_hull_meV_per_atom": 0, "magnetic_order": "none"}, "notes_on_the_results": {"notes": ["Every transition is moved up by 0.74 eV, which makes the least direct gap 1.49 eV, as in HSE06. The band gap in HSE06 is 1.45 eV, and without phonons nothing is absorbed between the two.", "The transition across r²SCAN's least direct gap, at a point near k = (0.57, −0.55, 0.16), is weak: its Kane energy 2|p|²/m is 0.07 eV, as a mean over polarisations (0.10 across c and 0.00 along c). No transition at that point up to 3.0 eV higher has a mean Kane energy of 1 eV.", "The polarisations' onsets lie close together: their spread, from where one reaches 1 per μm to where all do, is 0.06 eV.", "Up to 8 eV, the mean ε₂, smoothed, has peaks of 28 at 2.0 eV and 8.4 at 5.4 eV.", "Light of 589 nm lies above the direct gap, so the index there is the real part of a complex one, which we haven't tested and which can change fast with the wavelength. The mean index doesn't rise from 656 nm to 486, where it is 5.33 and 3.47, so it has no Abbe number.", "Sunlight (AM1.5G) offers 30.7 mA/cm² above the band gap of 1.45 eV, of which a film 500 nm thick on a mirror, with no reflection at its front, absorbs 29.2. With only the radiative loss of a perfect absorber with that gap, a film's efficiency would be 31.1%."]}, "run_times": {"this_property": ["HSE06 single point with band energies (10 atoms, 196 k-points, bands at 6 k-points): 57 s on 16 vCPUs (AMD EPYC).", "r²SCAN single point with independent-particle optics, 2 runs (10 atoms, 7×7×7 k-mesh): 8 s (1 k-point for the optics, 23 empty bands) and 5.9 min (35 empty bands) on 4 vCPUs (AMD EPYC).", "Together these used 39 vCPU-minutes."]}}